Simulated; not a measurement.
{"formula": "Ba3Lu2O6", "space_group": "I4/mmm", "property": "surface energy and band edges", "of": {"face": "(0 0 1)", "termination": "O, with Ba at 0.33 Å beneath it as cut"}, "method": {"name": "r²SCAN on a slab, with HSE06 for the band edges that are marked so", "program": "dft", "known_error": "In our tests on ten faces, ionisation energies were on average 0.4 eV off in HSE06 and 0.8 in r²SCAN, and up to 1.1 and 1.7 too low (MgO), and seven faces' affinities 0.3 and 0.4 eV off on average, and up to 0.9 and 1.2; the surface energy is untested."}, "notes": ["The band edges are the crystal's own, and leave out the face's states in the gap.", "The cut breaks 10.8 Ba–O (2.57 Å) bonds per nm², for the two new faces together.", "The slab is bare and stoichiometric. A learned potential (PET-OMat) chose its cut and starting positions, from which r²SCAN relaxed it, with its middle held. A reconstruction may have been missed.", "The remaining notes are on the crystal's structure and ground state.", "The gap in r²SCAN is typically 20 to 30% too narrow, by our tests."], "values": {"surface_energy_J_per_m2": 0.7, "ionisation_energy_eV": 4.31, "electron_affinity_eV": 1.55, "ionisation_energy_hse06_eV": 5.17, "electron_affinity_hse06_eV": 1.3, "gap_at_face_eV": 2.65, "filled_surface_states_above_valence_top_eV": 0.11, "tensile_surface_stress_averaged_over_directions_N_per_m": 1.4, "outer_atoms_move_out_from_slab_middle_A": {"O": -0.04}}, "structure": {"cell": {"a": 4.296, "c": 21.443}, "sites": [["Ba", "2a", 0, 0, 0], ["Ba", "4e", 0, 0, 0.1825], ["Lu", "4e", 0, 0, 0.3982], ["O", "4e", 0, 0, 0.3021], ["O", "8g", 0, 0.5, 0.0838]], "relaxed_in": "r²SCAN", "starting_structure": "a calculated one, made by putting other elements into a structure from the Materials Project or the Crystallography Open Database and relaxing it with the learned potential PET-OMat", "slab": {"atoms": 22, "thickness_A": 21.4, "surface_cell": {"a": 4.3, "b": 4.3, "gamma": 90.0}}}, "ground_state": {"method": "r²SCAN", "program": "dft", "energy_above_hull_meV_per_atom": 16, "magnetic_order": "none"}, "run_times": {"this_property": ["The learned potential PET-OMat, first guess at the structure, which DFT may not use (11 atoms): 10 s on 4 vCPUs (AMD EPYC).", "The learned potential PET-OMat, screening and relaxations of candidate slabs, 3 runs (at most 128 atoms): from 46 s (1 face) to 3.6 min (13 faces) on 16 vCPUs, summing to 5.7 min.", "r²SCAN relaxation in a fixed cell (11 atoms, 16 k-points, cell with vacuum, 4 steps): 5 s on 4 vCPUs (AMD EPYC 9R45).", "r²SCAN single point, 3 runs (11 atoms): from 7 s (60 k-points) to 13 s (75 k-points) on 4 vCPUs (Intel Xeon), summing to 29 s.", "r²SCAN relaxation in a fixed cell (22 atoms, 16 k-points, cell with vacuum, 3 steps): 21 s on 4 vCPUs (AMD EPYC).", "r²SCAN relaxation in a fixed cell, 6 runs (8 k-points, cell with vacuum): from 25 s (33 atoms, 5 steps) to 56 s (55 atoms, 7 steps) on 16 vCPUs (AMD EPYC), summing to 4.3 min.", "r²SCAN single point, 7 runs: from 7 s (11 atoms, 9 k-points, cell with vacuum) to 57 s (33 atoms, 10 k-points, cell with vacuum) on 4 vCPUs (AMD EPYC), summing to 3.1 min.", "r²SCAN single point, 5 runs (10 k-points, cell with vacuum): from 18 s (33 atoms) to 38 s (55 atoms) on 16 vCPUs (AMD EPYC), summing to 2.2 min.", "r²SCAN single point with band energies, 4 runs (cell with vacuum): from 16 s (22 atoms, 25 k-points, bands at 23 k-points) to 76 s (55 atoms, 10 k-points, bands at 24 k-points) on 16 vCPUs (AMD EPYC), summing to 3.6 min.", "r²SCAN single point with band energies, 2 runs (11 atoms, bands at 1 k-point): 6 s (49 k-points) and 9 s (64 k-points) on 4 vCPUs.", "HSE06 single point with band energies (11 atoms, 64 k-points, bands at 1 k-point): 15 s on 16 vCPUs (AMD EPYC).", "HSE06 single point, 4 runs (cell with vacuum): from 9 s (11 atoms, 9 k-points) to 72 s (33 atoms, 9 k-points) on 16 vCPUs (AMD EPYC), summing to 2.6 min.", "Together these used 5.3 vCPU-hours.", "These runs were for 4 cuts of its faces together."]}}